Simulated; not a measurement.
{"formula": "AgSbO3", "space_group": "C2/m", "property": "lattice thermal conductivity", "of": {"temperature_K": 600}, "method": {"name": "the phonons' Boltzmann equation with three-phonon, four-phonon and isotope scattering, and wave-like tunnelling between branches, on forces from r²SCAN", "program": "The DFT code, phono3py 4.13 and FourPhonon 1.3, with our own scripts for the force constants", "known_error": "In our test of r²SCAN near 300 K on 7 crystals with such strongly damped phonons, it was typically a factor of 1.4 from the measured value, and mostly too low."}, "notes": ["The crystal is taken as perfectly ordered, and any mixing of its elements on one kind of site, as in a solid solution, would usually lower the conductivity, and greatly if their masses differ widely.", "The conductivity is a mean over directions, for the perfect lattice as it is at 0 K, whether or not that survives to this temperature.", "The force constants were fitted to the forces in 142 randomly displaced supercells, with Born charges found by perturbation theory with r²SCAN.", "The strongest bonds set the cubic forces' share, which says little of a loosely held atom.", "The carriers' medians are weighted by the heat that each mode carries, and that of the free path needn't be the product of the other two. These medians follow whichever modes still carry the heat, so more scattering can raise them.", "The carriers' speed along a direction is only its part that way, and the figures that name no direction are of the mean.", "Branches are counted from the lowest at each wavevector.", "The phonons' mesh has 990 wavevectors, and a listed mode's share of the heat is that of all its equivalent wavevectors together. The modes nearest Γ also stand for the longer waves that the mesh misses, so their shares, and those of the lowest frequencies, depend on the mesh. The four-phonon rates are sampled at random, so the lifetime and share of a mode that is scattered mostly that way can be far off.", "Tunnelling between branches is in the conductivity, and is left out of the shares of the heat and of the medians.", "Wavevectors q are in the reciprocal axes of the conventional cell.", "The values leave out spin–orbit coupling.", "The remaining notes are on the crystal's structure and ground state.", "r²SCAN puts Cu's and Ag's filled d levels too high, so such a compound's gap is typically 0.8 to 1.5 eV too narrow, and can close."], "caution": "Some of these results are doubtful; see the notes after them.", "structure": {"cell": {"a": 5.392, "b": 9.199, "c": 6.249, "beta": 114.16}, "sites": [["Ag", "4i", 0.2124, 0, 0.4089], ["Sb", "4g", 0, 0.3303, 0], ["O", "4i", 0.2931, 0, 0.8045], ["O", "8j", 0.2157, 0.3104, 0.8068]], "relaxed_in": "r²SCAN", "starting_structure": "a calculated one from the Open Quantum Materials Database"}, "values": {"conductivity_W_per_m_K": 1.4, "conductivity_by_axis_W_per_m_K": {"a": 2.0, "b": 1.5, "c": 0.96}, "principal_conductivities_W_per_m_K": [0.74, 1.5, 2.0], "isotopically_pure_conductivity_W_per_m_K": 1.4, "conductivity_in_100_nm_grains_W_per_m_K": 1.3, "conductivity_by_axis_within_one_100_nm_grain_W_per_m_K": {"a": 1.8, "b": 1.4, "c": 0.86}, "frequency_below_which_heat_is_carried_in_100_nm_grains_cm-1": {"50%": 83, "90%": 498}, "percent_of_heat_by_the_lowest_three_branches_in_100_nm_grains": 43, "lattice_thermal_diffusivity_mm2_per_s": 0.52, "isochoric_heat_capacity_MJ_per_m3_K": 2.72, "heat_carriers": {"median_free_path_nm": 2.9, "median_speed_km_per_s": 2.3, "median_lifetime_ps": 1.4, "percent_of_heat_capacity_that_carries_half_the_heat": 2.0}, "heat_carriers_along_the_best_direction": {"median_speed_km_per_s": 2.1, "median_lifetime_ps": 1.3, "percent_of_heat_capacity_that_carries_half_the_heat": 1.3}, "heat_carriers_along_the_worst_direction": {"median_speed_km_per_s": 1.8, "median_lifetime_ps": 3.2, "percent_of_heat_capacity_that_carries_half_the_heat": 0.21}, "frequency_below_which_heat_is_carried_cm-1": {"50%": 66, "90%": 365}, "percent_of_heat_by_frequency_cm-1": {"0 to 100": 60, "100 to 200": 13, "200 to 300": 12, "300 to 400": 5, "400 to 500": 1, "500 to 600": 7, "over 600": 2}, "percent_of_heat_by_branch": {"1": 16, "2": 22, "3": 13, "4": 4, "5": 5, "6": 2, "7 to 30": 39}, "modes_that_carry_the_most_heat": [{"branch": 2, "at": "q = (1/11, 0, 0)", "equivalent_wavevectors": 2, "frequency_cm-1": 14, "speed_km_per_s": 2.5, "lifetime_ps": 84, "percent_of_heat": 4.8}, {"branch": 2, "at": "q = (0, 1/5, 0)", "equivalent_wavevectors": 2, "frequency_cm-1": 19, "speed_km_per_s": 2.5, "lifetime_ps": 39, "percent_of_heat": 2.9}, {"branch": 3, "at": "q = (0, 1/5, 0)", "equivalent_wavevectors": 2, "frequency_cm-1": 38, "speed_km_per_s": 5.0, "lifetime_ps": 9.7, "percent_of_heat": 2.9}, {"branch": 3, "at": "q = (0, 0, 1/9)", "equivalent_wavevectors": 2, "frequency_cm-1": 28, "speed_km_per_s": 4.3, "lifetime_ps": 8.9, "percent_of_heat": 1.6}, {"branch": 3, "at": "q = (1/11, 0, 0)", "equivalent_wavevectors": 2, "frequency_cm-1": 34, "speed_km_per_s": 5.5, "lifetime_ps": 5.5, "percent_of_heat": 1.5}, {"branch": 3, "at": "q = (1/11, 1/5, 0)", "equivalent_wavevectors": 4, "frequency_cm-1": 48, "speed_km_per_s": 4.4, "lifetime_ps": 3.9, "percent_of_heat": 1.4}, {"branch": 1, "at": "q = (1/11, 0, −1/9)", "equivalent_wavevectors": 2, "frequency_cm-1": 15, "speed_km_per_s": 2.5, "lifetime_ps": 22, "percent_of_heat": 1.3}, {"branch": 2, "at": "q = (1/11, 0, −1/9)", "equivalent_wavevectors": 2, "frequency_cm-1": 20, "speed_km_per_s": 2.9, "lifetime_ps": 16, "percent_of_heat": 1.3}], "heat_capacity_weighted_anharmonic_linewidth_percent_of_frequency": 6.4, "cubic_forces_at_classical_thermal_displacements_percent_of_harmonic": 21, "four_phonon_percent_of_heat_carrying_phonons_scattering": 25, "tunnelling_percent_of_conductivity": 25}, "ground_state": {"method": "r²SCAN", "program": "dft", "energy_above_hull_meV_per_atom": 10, "magnetic_order": "none"}, "notes_on_the_results": {"notes": ["The direction of the lowest principal value lies 1° from the normal to a and b.", "The conductivity would be 32% higher without four-phonon scattering, and 1% lower in the relaxation-time approximation.", "Our own correction for the longest sound waves, which phono3py's mesh samples poorly, gives 8% of the conductivity.", "The grains' walls are taken to scatter every phonon. The conductivity in grains includes 0.36 W/(m K) of tunnelling, which was calculated again with the walls' scattering added to the modes' widths. The values by axis within one grain include tunnelling.", "Tunnelling isn't calculated again for the mean values without four-phonon scattering and with one isotope of each element, but is held at 0.36 W/(m K).", "By the fitted force constants, the lowest optical mode at Γ is 62 cm⁻¹, moving the atoms mostly along b, with 98% of its kinetic energy on Ag; and the lowest mode of the waves that double the cell, at q = (0, 0, 1/2), is 19 cm⁻¹, moving the atoms mostly along b, with 50% of its kinetic energy on Ag, 36% on Sb and 14% on O. Under 40 cm⁻¹ the fit can be off by tens of cm⁻¹, and can hide a weak instability. A mode can be low because its atoms are heavy, so these shares needn't show which atom is held most loosely.", "At 600 K its phonons are strongly damped. Heat then also shifts their frequencies, which is left out, and can change the value by a third or more.", "A separate calculation of its harmonic spectrum, by frozen waves, found no imaginary mode at its own wavevectors.", "The remaining notes are on the crystal's structure and ground state.", "The crystal lies 10 meV per atom above another structure of this formula, a measured one (COD 4336321) in space group Fd-3m."]}, "run_times": {"this_property": ["Drawing of randomly displaced supercells: 1 s on 4 vCPUs (Intel Xeon).", "r²SCAN single point, 68 runs: from 6 s (50 atoms, 2×2×2 k-mesh) to 25 s (50 atoms, 12 k-points) on 16 vCPUs, summing to 12 min.", "r²SCAN single point, 78 runs: from 15 s (30 atoms, 9 k-points) to 45 s (40 atoms, 12 k-points) on 4 vCPUs (Intel Xeon), summing to 35 min.", "r²SCAN DFPT permittivity and Born charges with their ground state (10 atoms, 294 k-points, 900-point k-mesh for the density and further k-points of its own for the field's response): 5.9 min on 16 vCPUs (Intel Xeon).", "phono3py and FourPhonon, phonon Boltzmann transport with three-phonon scattering and randomly sampled four-phonon processes, after a fit of force constants to given forces (10 atoms, 990 three-phonon q-points): 3.9 min on 16 vCPUs (AMD EPYC).", "Together these used 8.2 vCPU-hours."]}}